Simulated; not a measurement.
{"step": "TaHCp2(NH)* → TaHCp2* + NH*", "abbreviations": {"Cp": "cyclopentadienyl, C5H5"}, "face": "ε-TaN(10-11)", "about": "Part of a network of reactions for the thermal atomic layer deposition of TaN on itself. The slab was cut from the crystal at rev-vdW-DF2's lattice (a = 5.210, c = 2.913 Å), and is 9.2 Å thick, with its lowest 58% of atoms held and N outermost. In rev-vdW-DF2 it had the lowest surface energy of 12 endings with the film's own formula, of 4 low-index faces that aren't polar, each in its smallest cell. In rev-vdW-DF2's tests of this slab with Cl, CO and an adatom, a finer k-mesh than the energies' moved an energy of adsorption by up to 0.02 eV (0.7%), a wider cell (where the site was the same) by 0.006 eV (0.3%), and more held layers by 0.03 eV (1.1%), where the percentages are of those energies' mean size. Vibrations are taken on a rigid slab, so by the reduced mass the stretch of a bond to one of its N, other than H's, can be a quarter or more too low. The film is taken to be this form of the crystal, though it may grow in another, or be amorphous.", "method": "Plane-wave PAW DFT in our DFT code. rev-vdW-DF2 made the structures and vibrations, from starts that learned potentials proposed, and r²SCAN+rVV10, optB88-vdW and RPBE are single points on those structures. optB88-vdW is close kin to rev-vdW-DF2, so their agreement shows little, and RPBE has no dispersion, so it binds large fragments too weakly. A star marks what is adsorbed. Each fragment is alone in its cell on a clean face, where a film that grows is crowded and rough. Energies are electronic, with no zero-point energy unless they say so. The slab is Ta84N84, with its lowest 98 atoms held, in a cell of 1.96 nm² by 27.5 Å, with a dipole correction. Its k-mesh is 2×2 shifted for structures and 2×2 shifted for energies, which are extrapolated from a Gaussian smearing of 0.2 eV. Each energy had a search for lower electronic states. rev-vdW-DF2's also tested for a magnet, and the other methods have spin only where it found one. Wavenumbers are with the slab held still, so by the reduced mass the stretch of a bond to one of its atoms is too low, by up to about half where that atom is much the lighter. Reactants and products are each at their lowest found, and apart, from runs that aren't among those timed here. Atoms count as bonded within 1.22 times the sum of their covalent radii plus 0.1 Å, and hollows of different stacking aren't told apart.", "search": "The learned potential PET-MAD began 18 scans and 40 guesses with the bonds half made, and refined the lowest, which it also tried at 24 other places. Another learned potential climbed from 32 copies of the lowest tops. A second search began from a low pose of TaHCp2(NH)* that DFT had relaxed. DFT tried 3 of the lowest paths, and a lower one may exist. Moves between sites and conformers are taken to be faster than the step. One calculator jumped between all these structures, which is the likely cause of any warning on its trajectory's energy.", "known_errors": ["Against 15 barriers of small molecules on Ru, Rh, Ir and NiAl, derived from measurements (three are those of functionals that match molecular beams, one of them RPBE), the mean absolute error was 0.41 eV (46% of the mean size) in rev-vdW-DF2, 0.50 (55%) in r²SCAN+rVV10, 0.35 (39%) in optB88-vdW and 0.16 (18%) in RPBE. On average rev-vdW-DF2 put the 7 from the gas 0.56 eV (77%) too low, the 5 splittings on the surface 0.29 eV (31%) too low and the 3 recombinations 0.28 eV (22%) too high. In rev-vdW-DF2, 29 differences between them of over 0.2 eV (0.87 on average) were 58% off, and 86% had the right sign. So rev-vdW-DF2 missed our pass mark (0.2 eV and 25%, with differences under 50% off and 85% right in sign). RPBE met it. Trends between faces are barely tested. No measured case had a halogen, a precursor or a large ligand, or was on Mo or a silicide.", "In all 26 whole reactions that were checked against tabulated enthalpies (of metal halides, carbonyls and RuO₄), all four methods put the way from the gaseous precursor to the film too far uphill, by a mean 1.6 to 1.9 eV a molecule (47% to 57% of the mean size). Their spread doesn't show this error, and how it's shared among the steps is unknown.", "A random 162 steps were searched again on PET-MAD alone, about three times as hard and from another seed. In rev-vdW-DF2 its top was over 0.1 eV lower (about 14% of a typical barrier) in 24, and that much higher in 11. Only 10 of the lower ones were converged saddles that lead to the products, and those were at most 0.5 eV lower.", "As a test of the program alone, VASP made r²SCAN+rVV10 single points on the same structures for 1099 steps of smaller fragments without spin. Its barriers differed from our DFT code's by a mean 0.004 eV (0.6% of their mean size), and by at most 0.03."], "outcome": "The top is a saddle that was converged on DFT's forces, with a negative curvature along its mode. DFT relaxations from its two sides gave the structures before and after it. Those could stop at 0.05 eV/Å, so either may be a shelf and no true minimum.", "top_above_the_reactants_eV": {"rev-vdW-DF2": 0.69, "r²SCAN+rVV10": 0.74, "optB88-vdW": 0.67, "RPBE": 0.63, "range": "0.11 eV, 16% of their mean size (0.07 eV without RPBE)"}, "reaction_energy_eV": {"rev-vdW-DF2": -0.31, "r²SCAN+rVV10": -0.43, "optB88-vdW": -0.43, "RPBE": -0.52, "range": "0.21 eV, 50% of their mean size (0.12 eV without RPBE)", "signs": "agree"}, "rates": {"about": "By transition-state theory, at kT/h over the highest in free energy of the top and the two sides, with no tunnelling, diffusion or count of equivalent paths. Where two fragments meet, a constant is per site, and is to be multiplied by both coverages. The adsorbate's atoms vibrate harmonically on a rigid slab, with imaginary modes and those under 50 cm⁻¹ raised to that, which understates the entropy of what is loosely bound.", "°C": [200, 300, 400], "forward": {"rev-vdW-DF2_zero_point_change_to_the_top_eV": -0.04, "rev-vdW-DF2_prefactor_over_the_top_at_300_°C_per_s": "1.2e+13", "log10_rate_constant_per_s": {"rev-vdW-DF2": [6.1, 7.4, 8.3], "r²SCAN+rVV10": [5.6, 7.0, 7.9], "optB88-vdW": [6.3, 7.5, 8.4], "RPBE": [6.8, 7.9, 8.7], "range": [1.2, 0.9, 0.8], "range_without_RPBE": [0.7, 0.5, 0.5]}}, "backward": {"rev-vdW-DF2_zero_point_change_to_the_top_eV": 0.06, "rev-vdW-DF2_prefactor_over_the_top_at_300_°C_per_s": "6.3e+11", "log10_rate_constant_per_s": {"rev-vdW-DF2": [0.5, 2.5, 3.8], "r²SCAN+rVV10": [-1.3, 1.0, 2.6], "optB88-vdW": [-0.6, 1.6, 3.0], "RPBE": [-1.0, 1.2, 2.8], "range": [1.8, 1.5, 1.2], "range_without_RPBE": [1.8, 1.5, 1.2]}}}, "in_rev-vdW-DF2": {"apart": {"TaHCp2(NH)*": "Ta to 2 N and 4 Ta; C to 2 Ta (×2); C to 1 Ta (×2); C to 1 N and 2 Ta; H to 2 Ta; N to 2 Ta", "TaHCp2*": "Ta to 2 N and 4 Ta; C to 1 Ta (×2); C to 2 Ta; C to 3 Ta; H to 1 Ta (×2)", "NH*": "N to 3 Ta"}, "along_the_path": {"before": {"eV_against_the_top_on_the_structures_mesh": -0.68, "parting_Ta1–N23_Å": 2.17, "bonded": "Ta to 2 N and 4 Ta; C to 2 Ta (×2); C to 1 Ta (×2); C to 1 N and 2 Ta; H to 2 Ta; N to 2 Ta"}, "top": {"eV_against_the_top_on_the_structures_mesh": 0.0, "parting_Ta1–N23_Å": 2.79, "bonded": "Ta to 2 N and 4 Ta; C to 2 Ta (×2); C to 1 Ta (×2); C to 1 N and 2 Ta; H to 2 Ta; N to 2 Ta"}, "after": {"eV_against_the_top_on_the_structures_mesh": -0.56, "parting_Ta1–N23_Å": 4.08, "bonded": "Ta to 2 N and 4 Ta; C to 2 Ta (×2); C to 1 Ta (×2); C to 1 N and 2 Ta; H to 2 Ta; N to 2 Ta"}}, "at_the_top": {"bonds_to_the_slab_Å": {"Ta1–N(s)": [2.1, 2.11], "Ta1–Ta(s)": [2.92, 2.96, 3.23, 3.37], "C12–Ta(s)": [2.34, 2.39], "C14–Ta(s)": [2.39, 2.4], "C16–Ta(s)": [2.39], "C18–Ta(s)": [2.4], "C20–N(s)": [1.48], "C20–Ta(s)": [2.62, 2.68], "H22–Ta(s)": [2.1, 2.23], "N23–Ta(s)": [2.03, 2.15]}, "own_bonds_Å": {"Ta1–C2": 2.54, "Ta1–C4": 2.52, "C2–C4": 1.42, "Ta1–C6": 2.48, "C4–C6": 1.42, "Ta1–C8": 2.49, "C6–C8": 1.42, "Ta1–C10": 2.54, "C2–C10": 1.42, "C8–C10": 1.42, "C12–C14": 1.52, "Ta1–C16": 2.61, "C14–C16": 1.53, "Ta1–C18": 2.49, "C16–C18": 1.5, "C12–C20": 1.59, "C18–C20": 1.58, "Ta1–H22": 1.91}, "bader_charge_e": -1.23, "bader_charges_e": {"Ta1": 1.95, "C2": -0.16, "C4": -0.14, "C6": -0.14, "C8": -0.12, "C10": -0.11, "C12": -0.47, "C14": -0.42, "C16": -0.35, "C18": -0.43, "C20": 0.33, "N23": -1.41}, "work_function_eV": {"clean": 4.27, "with_it": 3.49}, "d_band_centre_of_the_bonded_atoms_when_clean_eV": 0.92, "largest_move_of_a_slab_atom_Å": 0.21, "wavenumbers_cm-1": "75i 72 90 102 138 150 158 215 226 254 265 272 289 311 368 406 448 455 506 567 578 588 628 653 755 757 771 787 802 812 821 831 831 834 861 878 895 903 913 931 1006 1010 1017 1044 1052 1057 1061 1064 1129 1152 1172 1215 1221 1235 1252 1262 1269 1364 1369 1429 1432 2861 2893 2947 3026 3028 3118 3126 3139 3144 3160 3400", "structure_Å": "Ta1 0.00 0.00 1.14; C2 -1.09 -0.54 3.37; H3 -2.14 -0.31 3.56; C4 0.00 0.34 3.63; H5 -0.09 1.34 4.04; C6 1.20 -0.32 3.28; H7 2.21 0.08 3.36; C8 0.86 -1.62 2.82; H9 1.55 -2.38 2.46; C10 -0.55 -1.75 2.88; H11 -1.13 -2.61 2.56; C12 -0.13 4.68 0.85; H13 -0.09 5.59 1.47; C14 -1.36 3.81 1.09; H15 -2.12 4.19 1.78; C16 -0.89 2.42 1.54; H17 -1.44 2.11 2.44; C18 0.61 2.38 1.56; H19 1.08 2.15 2.52; C20 1.16 3.81 1.17; H21 1.65 4.25 2.06; H22 1.85 0.04 0.65; N23 -2.57 -0.89 0.54; H24 -2.46 -0.69 1.54; Ta(s) -1.35 -1.06 -1.23; Ta(s) -1.74 2.25 -0.68; Ta(s) 1.98 -1.57 -0.88; N(s) -0.25 0.77 -0.80; Ta(s) 1.68 1.79 -0.50; N(s) 0.16 -1.81 0.08; Ta(s) 0.78 4.59 -1.30; Ta(s) -1.92 5.49 -0.52; N(s) 2.16 3.74 0.09; Ta(s) -4.07 0.00 -0.51"}}, "notes": ["Whatever has over nine atoms other than H is in a wider cell than the rest. Each energy is taken against its own cell's clean slab."], "doubts": ["Some of these results are doubtful; see the notes after them."], "notes_on_the_results": {"doubts": ["TaHCp2* has a ring that lies on the slab, and holds its Ta by only one carbon, so it's well on the way to splitting."]}, "run_times": ["a search for a fragment's poses with the learned potential PET-MAD (192 atoms): 2,172 s on 16 vCPUs (Intel Xeon).", "a search for a step's saddles with the learned potential PET-MAD, 2 runs (192 atoms): 2,865 to 3,128 s each on 16 vCPUs (AMD EPYC).", "rev-vdW-DF2 search for a saddle and its ends in our DFT code, with the learned potential PET-MAD choosing the steps, 2 runs (192 atoms): 3,249 to 24,565 s each on 16 vCPUs (AMD EPYC).", "rev-vdW-DF2 relaxation of a slab in our DFT code (168 atoms): 202 s on 16 vCPUs (Intel Xeon).", "a run of our DFT code that needed more memory, 2 runs (168 to 192 atoms): 312 to 476 s each on 16 vCPUs (AMD EPYC).", "rev-vdW-DF2 single point on a slab in our DFT code, with a search for lower electronic states, 2 runs (168 to 192 atoms): 698 to 890 s each on 32 vCPUs (AMD EPYC, Intel Xeon).", "r²SCAN+rVV10 single point on a slab in our DFT code, with a search for lower electronic states, 2 runs (168 to 192 atoms): 624 to 1,000 s each on 16 vCPUs (AMD EPYC, Intel Xeon).", "optB88-vdW single point on a slab in our DFT code, with a search for lower electronic states, 2 runs (168 to 192 atoms): 200 to 496 s each on 16 vCPUs (AMD EPYC, Intel Xeon).", "RPBE single point on a slab in our DFT code, with a search for lower electronic states, 2 runs (168 to 192 atoms): 180 to 431 s each on 16 vCPUs (AMD EPYC, Intel Xeon).", "rev-vdW-DF2 single point on a slab in our DFT code, with a search for lower electronic states (168 atoms): 192 s on 16 vCPUs (AMD EPYC).", "searches for saddles and their ends with a learned potential, and not DFT (192 atoms): 36 s on one shared H100.", "rev-vdW-DF2 force constants of an adsorbate by finite differences in our DFT code, 4 runs (192 atoms): 3,139 to 12,284 s each on 16 vCPUs (AMD EPYC, Intel Xeon)."]}